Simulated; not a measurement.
{"formula": "Co6AlGe", "space_group": "P4/mmm", "property": "optical response and colour of a metal", "method": {"name": "r²SCAN", "program": "dft", "known_error": "In our tests on 21 metals, its reflectance near 633 nm missed the measured one by 4 percentage points in the median, but by 19 to 28 in copper, TiN and AuAl₂, and in an earlier test by 38 in VN."}, "notes": ["The spectrum is that of independent particles, without local fields or spin–orbit coupling. The free electrons' damping isn't calculated, but taken as 0.1 eV. The transitions between bands are smeared by 0.1 eV, and their lifetimes, which would smooth peaks and dips, are left out.", "A reflectance is a flat surface's at normal incidence, and the colour is that of its mirror reflection in daylight. They and ε are means over polarisations. The film is free-standing and has that mean ε, and the sunlight is AM1.5G. The sphere is far smaller than the wavelength, and a value for a range is a mean over photon energy. The dip is the lowest clear local minimum from 390 to 750 nm, and its place is only rough.", "These are the figures of the magnetic order that is given, and can change much with that order. The plasma energy and colour can be far off if the moments are false.", "The lowest plasmon is taken as the first energy at which ε₁ rises through zero with an ε₂ under 2, or under 5 if that zero is sharp. The strongest peak of energy loss can lie far higher. Over 8 eV ε₁ often grazes zero, so the plasmon can be many eV wide, and another zero could have counted. Its energy hasn't been tested against measurement.", "The remaining notes are on the crystal's structure and ground state.", "r²SCAN puts the magnetic metals Cr, Fe and Co too low in energy beside many of their compounds, so one that has been made can seem unstable, most of all where that element is among its competing phases.", "r²SCAN can give a metal moments that are too large, or that the real one lacks, and can choose the wrong order."], "structure": {"cell": {"a": 3.583, "c": 7.208}, "sites": [["Co", "1a", 0, 0, 0], ["Co", "1b", 0, 0, 0.5], ["Co", "4i", 0, 0.5, 0.2513], ["Al", "1c", 0.5, 0.5, 0], ["Ge", "1d", 0.5, 0.5, 0.5]], "relaxed_in": "r²SCAN", "starting_structure": "a guess, made by putting other elements into another crystal's structure, and relaxing or resizing it with learned potentials"}, "values": {"unscreened_plasma_energy_of_free_electrons_eV": 5.29, "least_unscreened_plasma_energy_over_polarisations_eV": 5.22, "polarisation_of_plasmon_and_onset": "none, as they are those of the mean ε", "lowest_plasmon_eV": 19.1, "interband_onset_eV": null, "reflectance_percent": {"450 nm": 56, "550 nm": 50, "633 nm": 56, "650 nm": 57}, "permittivity_at_633_nm": {"ε1": -4.3, "ε2": 16}, "dip_in_reflectance": {"wavelength_nm": 550, "reflectance_percent": 50}, "interband_ε2": {"0.5 eV": 31, "0.75 eV": 35, "1 eV": 42, "1.25 eV": 26, "1.5 eV": 24, "2 eV": 15, "3 eV": 10, "5 eV": 7.9}, "plasmonic_quality_−ε1/ε2_at_633_nm": 0.26, "colour_CIELAB": {"L*": 77, "a*": 3, "b*": -3, "C*": 4}, "sunlight_absorbed_by_an_opaque_piece_percent": 38, "daylight_through_a_10_nm_film_percent": 27, "width_of_hyperbolic_range_eV": 0.0, "absorption_of_a_small_sphere_in_water_um2_per_um3": {"400 to 700 nm": 18, "700 to 1350 nm": 5.2}, "mean_interband_ε2_from_800_to_2500_nm": 32}, "ground_state": {"method": "r²SCAN", "program": "dft", "energy_above_hull_meV_per_atom": 111, "magnetic_order": "ferromagnetic"}, "notes_on_the_results": {"notes": ["The free electrons' plasma energy is 5.29 eV (5.3 across c and 5.2 along c). The mean ε₁ first rises through zero at 2.28 eV, but with an ε₂ of 16 that is too damped to count as a plasmon. The lowest zero that is sharp, or has little loss, is the plasmon at 19.10 eV.", "Up to 8 eV, the mean ε₂ of the transitions between bands has local peaks of 45 at 0.9 eV and 10 at 5.8 eV. It is already over 1 at 0.3 eV, the lowest energy that is looked at, so no onset is given. A clear window, in which it stays under 1 just above the plasmon, is looked for only where the plasmon lies under 5 eV.", "The absorption of a small sphere of it in water has no strong, clear peak between 0.5 and 5 eV, but rises to 49 μm² per μm³ by 5 eV. The sphere's plasmon needs ε₁ near −3.5 and a small ε₂.", "From 3.54 eV to 3.61 eV, ε₁ is negative for one polarisation and positive for another. But to count as hyperbolic it has to be larger in size than ε₂ in both, and no such range is 0.05 eV wide. Within that stretch it comes nearest at 3.57 eV, where ε is −0.23 + 7.9i across c and 0.21 + 7.9i along c."]}, "run_times": {"this_property": ["r²SCAN single point with independent-particle optics (8 atoms, 968 k-points, 484-point k-mesh for the optics, 128 bands, k·p interpolation between the k-points, spin-polarised): 2.9 min on 4 vCPUs (AMD EPYC)."]}}